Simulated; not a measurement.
{"formula": "MgSnAs2", "space_group": "I-42d", "property": "point defect", "of": {"defect": "Mg vacancy"}, "method": {"name": "HSE06 supercell at one k-point, with the atoms held where r²SCAN+rVV10 left them after a search in PBEsol, and corrected for its size", "program": "VASP 6.6.1, with our DFT code for the band gap and the permittivities, and pydefect 0.10.1 for the correction", "known_error": "This sort of defect wasn't checked systematically, but donors' levels deeper than 0.1 eV were 0.3 eV from measured ones on average, and anion vacancies' 0.5 eV."}, "notes": ["Charges from +2 to −2 were calculated, in a supercell of 48 atoms whose images lie 11.3 Å apart. There, at one mean-value k-point, away from Γ, VASP relaxed 27 defect structures with PBEsol, and then, with r²SCAN+rVV10, the best at each charge that the defect held. A relaxation stops, often at its first step in the second functional, once it is predicted to gain under 4 meV more in the first or 8 meV in the second, and that gain is counted. One that runs out of steps may have up to 50 meV left. The size correction (after Kumagai and Oba) uses a static permittivity of 11.7 to 12.5 by axis.", "At a charge of 0 or above, the vacancy's holes can bond the anions around it in many ways. So further starting structures brought those anions together, or moved one towards the empty site. The most promising new structures, if any, were also relaxed in r²SCAN+rVV10, and count where it finds them clearly lower. A still lower one isn't ruled out."], "caution": "Some of these results are doubtful; see the notes after them.", "values": {"host_band_gap_eV": 1.3, "stable_charges": [2, 1, 0, -1, -2], "further_charges_may_be_stable": true, "transition_levels": [{"charges": "+2/+1", "above_valence_band_eV": 0.44, "below_conduction_band_eV": 0.86}, {"charges": "+1/0", "above_valence_band_eV": 0.51, "below_conduction_band_eV": 0.78}, {"charges": "0/-1", "above_valence_band_eV": 0.57, "below_conduction_band_eV": 0.73}, {"charges": "-1/-2", "above_valence_band_eV": 0.64, "below_conduction_band_eV": 0.66}]}, "structure": {"cell": {"a": 6.072, "c": 11.871}, "sites": [["Mg", "4a", 0, 0, 0], ["Sn", "4b", 0, 0, 0.5], ["As", "8d", 0.2499, 0.25, 0.125]], "relaxed_in": "r²SCAN+rVV10", "starting_structure": "a calculated one from the Materials Project"}, "ground_state": {"method": "r²SCAN+rVV10", "program": "our DFT code", "energy_above_hull_meV_per_atom": 0, "magnetic_order": "none"}, "notes_on_the_results": {"notes": ["VASP then ran HSE06 on five of the defect's structures and on the perfect cell, with the atoms held. Those are the states that were stable in r²SCAN or might become so, and the hybrid hasn't tested any other charge. The valence-band top is the perfect cell's highest level, moved by r²SCAN's step from its k-point to the true top, and the gap of 1.3 eV is HSE06's by our DFT code. These values leave out spin–orbit coupling, which narrows the ground state's gap by 0.07 eV.", "As the Fermi level rises through the gap, the defect's charge goes from +2 to +1, then 0, then −1, then −2. (+2/+1) lies 0.44 eV above the valence-band top and 0.86 eV below the conduction-band bottom. (+1/0) lies 0.51 eV above the valence-band top and 0.78 eV below the conduction-band bottom. (0/−1) lies 0.57 eV above the valence-band top and 0.73 eV below the conduction-band bottom. (−1/−2) lies 0.64 eV above the valence-band top and 0.66 eV below the conduction-band bottom.", "Counting from the valence-band top, the study from r²SCAN+rVV10's energies, in the same gap, has (+2/+1) at 0.31 eV; (+1/0) at 0.45 eV; (0/−2) at 0.51 eV.", "At a charge of −2, its 4 nearest As (at first 2.61 Å away) move about 0.3 Å inwards. At a charge of −1, with one unpaired electron and 36% of the atoms' spin on one As, its 4 nearest As (at first 2.61 Å away) move about 0.3 Å inwards. At a charge of 0, one As atom nearby moves 2.5 Å, into the empty site, and then has 3 As at 2.51 to 2.54 Å. At a charge of +1, with one unpaired electron and 66% of the atoms' spin on two Sn and two As, one As atom nearby moves 2.5 Å, into the empty site, and then has 3 As at 2.50 to 2.55 Å. At a charge of +2, one As atom nearby moves 2.5 Å, into the empty site, and then has 3 As at 2.50 to 2.55 Å.", "At a charge of −1 a carrier has a wide orbital, which in so small a cell gains up to 0.10 eV too much by exchange with itself, so it may be bound that much less.", "At a charge of 0, +1 and +2 it has in effect become As on Mg's site beside a vacancy of As. No barrier to that change was calculated, so a plain vacancy may persist, with other levels. Only the nearest neighbours are listed, so longer bonds may be left out.", "The study in r²SCAN has these doubts, which the hybrid hasn't tested. With the Fermi level at the valence-band top, Sn on Mg's site and a distant vacancy of Sn together cost 0.7 eV less, so there this vacancy may turn into such a pair.", "The charges +1, 0 and −1 are stable by 0.04 eV at most, which is within this method's error, so they may not all be stable.", "The remaining notes are on the crystal's structure and ground state.", "At its size, the gap in r²SCAN+rVV10 is typically 20 to 40% too narrow, by our tests, and can be under half the real one."]}, "run_times": {"this_property": ["Our DFT code, r²SCAN single point, 2 runs (8 atoms): 5 s (75 k-points) and 12 s (200 k-points) on 4 vCPUs.", "Our DFT code, r²SCAN single point with band energies, 3 runs (8 atoms): from 8 s (5×5×5 k-mesh, bands at 4 k-points) to 23 s (75 k-points, bands at 49 k-points) on 4 vCPUs, summing to 48 s.", "Our DFT code, HSE06 single point with band energies (8 atoms, 75 k-points, bands at 2 k-points): 52 s on 16 vCPUs (AMD EPYC).", "Our DFT code, r²SCAN DFPT Γ-point phonons, permittivity and Born charges with their ground state (8 atoms, 5×5×5 k-mesh, 9×9×9 k-mesh for the density and further k-points of its own for the field's response): 73 s on 16 vCPUs (AMD EPYC).", "pydefect, finite-size charge corrections, 27 runs: 2 s each on 4 vCPUs, summing to 54 s.", "Its runs, timed or not, include those on the perfect crystal, and the semilocal search for the defect's structures."]}}